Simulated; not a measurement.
{"fragment": "Al(CH2CHCH2)(CH3)", "formula": "AlC4H8", "face": "CoAl(110)", "about": "Part of a network of reactions for the thermal atomic layer deposition of CoAl on itself. The slab was cut from the crystal at rev-vdW-DF2's lattice (a = 2.839 Å), and is 6.2 Å thick, with its lowest 50% of atoms held and Al and Co outermost. It's the face that NiAl and RhAl have lowest in rev-vdW-DF2, and its surface energy is 5% above that of CoAl's own lowest, (210), at the middle of the film's range of chemical potentials. In rev-vdW-DF2's tests of this slab with Cl, CO and an adatom, a finer k-mesh than the energies' moved an energy of adsorption by up to 0.02 eV (0.8%), a wider cell (where the site was the same) by 0.006 eV (0.3%), and more held layers by 0.04 eV (1.9%), where the percentages are of those energies' mean size. The clean slab has no moment in rev-vdW-DF2, but r²SCAN+rVV10 has a magnetic state that is 41 meV an atom lower, which isn't used.", "method": "Plane-wave PAW DFT. rev-vdW-DF2 made the structures and vibrations, from starts that learned potentials proposed, and r²SCAN+rVV10, optB88-vdW and RPBE are single points on those structures. optB88-vdW is close kin to rev-vdW-DF2, so their agreement shows little, and RPBE has no dispersion, so it binds large fragments too weakly. A star marks what is adsorbed. Each fragment is alone in its cell on a clean face, where a film that grows is crowded and rough. Energies are electronic, with no zero-point energy unless they say so. The slab is Al32Co32, with its lowest 32 atoms held, in a cell of 0.91 nm² by 22.5 Å, with a dipole correction. Its k-mesh is 2×2 shifted for structures and 3×3 shifted for energies, which are extrapolated from a Gaussian smearing of 0.2 eV. Each energy had a search for lower electronic states. rev-vdW-DF2's also tested for a magnet, and the other methods have spin only where it found one. Free molecules and solids were relaxed in rev-vdW-DF2 too, in cells and meshes of their own, and each method has one cutoff for them and the slab. Atoms count as bonded within 1.22 times the sum of their covalent radii plus 0.1 Å, and hollows of different stacking aren't told apart. Wavenumbers are with the slab held still, so by the reduced mass the stretch of a bond to one of its atoms is too low, by up to about half where that atom is much the lighter.", "search": "The learned potential PET-MAD relaxed 112 starts, which were made by docking it at random sites. It then tried 96 changes to the lowest. Another learned potential relaxed 144 more starts. DFT relaxed 5 of the proposed structures.", "known_errors": ["Against 9 binding energies of H, O and small molecules on Ru, Rh and Ir, derived from measurements, the mean absolute error was 0.33 eV (29% of the mean size) in rev-vdW-DF2, 0.49 (43%) in r²SCAN+rVV10, 0.33 (29%) in optB88-vdW and 0.29 (25%) in RPBE. In rev-vdW-DF2, all of them were too strong. RPBE's error is mostly that of NH₃ and two alkanes, which it binds too weakly or not at all. In rev-vdW-DF2, 7 differences between them of over 0.2 eV (0.61 on average) were 25% off, and 100% had the right sign. So rev-vdW-DF2 missed our pass mark (0.2 eV and 25%, with differences under 50% off and 85% right in sign). Trends between faces are barely tested. No measured case had a halogen, a precursor or a large ligand, or was on Mo or a compound.", "In all 26 whole reactions that were checked against tabulated enthalpies (of metal halides, carbonyls and RuO₄), all four methods put the way from the gaseous precursor to the film too far uphill, by a mean 1.6 to 1.9 eV a molecule (47% to 57% of the mean size). Their spread doesn't show this error, and how it's shared among the steps is unknown.", "A random 75 early fragments were searched again, about three times as hard and from another seed. In rev-vdW-DF2 that found a state over 0.1 eV lower (3% of a mean formation energy) in 6 of them, by at most 0.8 eV. The larger ones among them had had about 50 to 65 starts on PET-MAD, where later ones have 112."], "first_starts_that_became_something_else_on_PET-MAD": {"Al(CH3)* + CH2CHCH2*": 4, "Al(CH2CHCH2)* + CH3*": 1}, "formation_energy_eV": {"reaction": "Al(solid) + 4 CH4(g) → Al(CH2CHCH2)(CH3)* + 4 H2(g)", "rev-vdW-DF2": 1.27, "r²SCAN+rVV10": 1.35, "optB88-vdW": 1.27, "RPBE": 2.77, "range": "1.50 eV, 90% of their mean size (0.08 eV without RPBE)", "signs": "agree"}, "in_rev-vdW-DF2": {"bonded": "Al to 2 Al and 2 Co; C to 1 Co (×3)", "bonds_to_the_slab_Å": {"Al1–Co(s)": [2.27, 2.47], "Al1–Al(s)": [2.8, 2.83], "C2–Co(s)": [2.11], "C5–Co(s)": [2.1], "C7–Co(s)": [2.06]}, "own_bonds_Å": {"Al1–C2": 2.46, "C2–C5": 1.49, "C5–C7": 1.43, "Al1–C10": 1.96}, "bader_charge_e": 0.37, "bader_charges_e": {"Al1": 1.75, "C2": -0.32, "C5": -0.18, "C7": -0.21, "C10": -0.72}, "work_function_eV": {"clean": 5.0, "with_it": 4.29}, "d_band_centre_of_the_bonded_atoms_when_clean_eV": -0.72, "largest_move_of_a_slab_atom_Å": 0.3, "wavenumbers_cm-1": "60 87 99 115 121 144 165 177 265 318 372 420 490 619 641 657 677 745 889 896 936 1026 1090 1157 1174 1202 1337 1392 1400 1407 1429 2883 2934 2935 2953 2965 3004 3017 3048", "poses_and_their_eV_above_it_on_the_structures_mesh": [["Al to 2 Al and 2 Co; C to 1 Co (×3)", 0.0], ["Al to 2 Al and 2 Co; C to 1 Al; C to 1 Al and 2 Co; H to 1 Co; C to 1 Co", 0.15], ["Al to 2 Al and 2 Co; C to 1 Al and 2 Co; H to 1 Co; C to 1 Co", 0.23], ["Al to 2 Al and 2 Co; C to 1 Co; C to 1 Al and 2 Co; H to 1 Co", 0.23], ["Al to 1 Co; C to 1 Al and 2 Co; H to 1 Co; C to 1 Co", 0.29]], "structure_Å": "Al1 0.00 0.00 1.80; C2 -1.42 -1.99 2.10; H3 -0.59 -2.58 2.53; H4 -1.69 -1.21 2.83; C5 -2.61 -2.85 1.89; H6 -3.56 -2.38 2.19; C7 -2.57 -4.28 1.96; H8 -1.64 -4.74 2.34; H9 -3.47 -4.80 2.32; C10 0.30 0.21 3.73; H11 -0.60 0.56 4.25; H12 0.62 -0.73 4.20; H13 1.09 0.96 3.89; Al(s) -1.91 0.93 -0.07; Al(s) 1.46 -1.44 -0.09; Co(s) -1.05 -1.44 0.10; Co(s) 0.59 0.91 -0.18; Co(s) -2.68 -3.72 -0.01"}, "run_times": ["a search for a fragment's poses with the learned potential PET-MAD (77 atoms): 711 s on 16 vCPUs (AMD EPYC).", "relaxations with a learned potential, and not DFT (77 atoms): 29 s on one shared H100.", "rev-vdW-DF2 relaxation of a slab, 6 runs (64 to 77 atoms): 17 to 232 s each on 16 vCPUs (AMD EPYC, Intel Xeon).", "rev-vdW-DF2 single point on a slab, with a search for lower electronic states, 3 runs (64 to 77 atoms): 11 to 431 s each on 16 vCPUs (AMD EPYC).", "r²SCAN+rVV10 single point on a slab, with a search for lower electronic states, 2 runs (64 to 77 atoms): 62 to 122 s each on 16 vCPUs (AMD EPYC).", "optB88-vdW single point on a slab, with a search for lower electronic states, 2 runs (64 to 77 atoms): 23 to 29 s each on 16 vCPUs (AMD EPYC).", "RPBE single point on a slab, with a search for lower electronic states, 2 runs (64 to 77 atoms): 15 to 32 s each on 16 vCPUs (AMD EPYC).", "rev-vdW-DF2 force constants of an adsorbate by finite differences in the DFT code, 3 runs (77 atoms): 312 to 388 s each on 16 vCPUs (AMD EPYC)."]}